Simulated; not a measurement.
{"formula": "Ba2PtSbN", "space_group": "P4/mmm", "property": "band gap", "method": {"name": "HSE06, without phonons or spin–orbit coupling, but for the values that name the coupling", "program": "dft", "known_error": "In our tests HSE06 closed several narrow gaps, of up to 0.3 eV, and an optical one of 0.75 eV. A zero can also be false where the real crystal has a lower symmetry."}, "notes": ["The calculation keeps the crystal's symmetry, so it could miss a gap that needs orbitals or charges to order, or atoms to pair."], "structure": {"cell": {"a": 6.025, "c": 3.77}, "sites": [["Ba", "2e", 0, 0.5, 0.5], ["Pt", "1a", 0, 0, 0], ["Sb", "1c", 0.5, 0.5, 0], ["N", "1b", 0, 0, 0.5]], "relaxed_in": "r²SCAN+rVV10", "starting_structure": "a calculated one from the Alexandria database"}, "values": {"band_gap_eV": 0.0, "band_gap_with_spin_orbit_eV": 0.0}, "ground_state": {"method": "r²SCAN+rVV10", "program": "dft", "energy_above_hull_meV_per_atom": 73, "band_gap_eV": 0.0, "band_gap_with_spin_orbit_eV": 0.0, "magnetic_order": "none"}, "notes_on_the_results": {"notes": ["When HSE06 is made self-consistent with spin–orbit coupling, there is still no gap."]}, "run_times": {"this_property": ["HSE06 single point with band energies (5 atoms, 175 k-points, bands at 8 k-points): 23 s on 16 vCPUs (Intel Xeon).", "HSE06 single point (5 atoms, 175 k-points): 15 s on 16 vCPUs (Intel Xeon).", "r²SCAN+SOC single point with band energies (5 atoms, 192 k-points, with a search for the band edges over many further k-points): 14 s on 16 vCPUs (Intel Xeon).", "HSE06+SOC single point with band energies (5 atoms, 175 k-points, bands at 5 k-points): 1.8 min on 16 vCPUs (Intel Xeon).", "r²SCAN single point, 2 runs (5 atoms): 5 s (72 k-points) and 16 s (576 k-points) on 4 vCPUs (Intel Xeon).", "r²SCAN single point with band energies (5 atoms, 350 k-points, bands at 165 k-points): 12 s on 4 vCPUs (Intel Xeon).", "Together these used 45 vCPU-minutes."]}}